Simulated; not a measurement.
{"formula": "C2H7N4NaO2", "space_group": "Pnma", "property": "electronic permittivity and Born charges", "method": {"name": "HSE06 perturbation theory, with the ions held, on the structure from r²SCAN+rVV10", "program": "dft", "known_error": "In our tests of HSE06 on 19 crystals without moments, the electronic permittivity was typically 2% from the measured one, and at worst 35% too low, but no tested crystal was molecular or hydrogen-bonded."}, "notes": ["The indices and the reflectance, at normal incidence, hold well below the gap and above the vibrations, and the polarisability is by Clausius and Mossotti's relation. A single permittivity is a mean over directions, and the single index and the reflectance follow from the mean electronic permittivity. The principal indices are listed lowest first, and the birefringence is their spread.", "Tensors have x along a and y in the plane of a and b, and a Born tensor is that of the atom at its site's listed position, with a row for each direction of the field. An element's sites are numbered in the structure's order.", "The remaining notes are on the crystal's structure and ground state.", "The gap in r²SCAN+rVV10 is typically 20 to 30% too narrow, by our tests."], "caution": "Some of these results are doubtful; see the notes after them.", "values": {"electronic_permittivity": 2.38, "refractive_index": 1.54, "principal_refractive_indices": [1.45, 1.583, 1.59], "birefringence": 0.14, "reflectance_below_the_gap": 0.046, "electronic_polarisability_Å3_per_formula_unit": 10.4, "electronic_permittivity_tensor": [[2.53, 0, 0], [0, 2.1, 0], [0, 0, 2.5]], "born_charges_e": [{"site": "Na", "mean": 1.15, "tensor": [[1.12, 0, -0.12], [0, 1.09, 0], [-0.13, 0, 1.24]]}, {"site": "C1", "mean": 0.41, "tensor": [[0.8, 0, 0.15], [0, 0.17, 0], [-0.07, 0, 0.27]]}, {"site": "C2", "mean": -0.02, "tensor": [[-0.18, 0, 0.06], [0, 0.06, 0], [-0.02, 0, 0.05]]}, {"site": "O", "mean": -1.1, "tensor": [[-1.03, 0.04, -0.29], [-0.01, -0.89, -0.04], [-0.24, -0.05, -1.39]]}, {"site": "N1", "mean": -0.57, "tensor": [[-0.8, 0, -0.09], [0, -0.31, 0], [0.37, 0, -0.59]]}, {"site": "N2", "mean": -0.4, "tensor": [[-0.39, 0, -0.56], [0, -0.46, 0], [-0.6, 0, -0.34]]}, {"site": "N3", "mean": -0.23, "tensor": [[-0.18, 0, 0.49], [0, -0.31, 0], [0.41, 0, -0.22]]}, {"site": "N4", "mean": -0.62, "tensor": [[-0.49, 0, 0.1], [0, -0.49, 0], [0.51, 0, -0.9]]}, {"site": "H1", "mean": 0.05, "tensor": [[0.09, 0, -0.07], [0, 0.11, 0], [0.03, 0, -0.05]]}, {"site": "H2", "mean": 0.59, "tensor": [[0.39, -0.13, 0.18], [-0.12, 0.49, -0.26], [0.21, -0.33, 0.89]]}, {"site": "H3", "mean": 0.05, "tensor": [[0.05, -0.1, -0.01], [-0.03, 0.01, -0.06], [-0.02, -0.04, 0.09]]}, {"site": "H4", "mean": 0.58, "tensor": [[0.6, 0.21, 0.31], [0.13, 0.45, 0.2], [0.22, 0.23, 0.68]]}]}, "structure": {"cell": {"a": 6.833, "b": 6.748, "c": 12.01}, "sites": [["Na", "4c", 0.1331, 0.25, 0.2241], ["C", "4c", 0.1182, 0.25, 0.518], ["C", "4c", 0.3339, 0.25, 0.5282], ["O", "8d", 0.1263, 0.5098, 0.7796], ["N", "4c", 0.0169, 0.25, 0.4228], ["N", "4c", 0.3163, 0.25, 0.938], ["N", "4c", 0.3284, 0.25, 0.0469], ["N", "4c", 0.4974, 0.25, 0.8946], ["H", "4c", 0.3751, 0.25, 0.6157], ["H", "8d", 0.0777, 0.0789, 0.7212], ["H", "8d", 0.1028, 0.6197, -0.0115], ["H", "8d", 0.1755, 0.0778, 0.8379]], "relaxed_in": "r²SCAN+rVV10", "starting_structure": "a measured one from the Crystallography Open Database"}, "ground_state": {"method": "r²SCAN+rVV10", "program": "dft", "energy_above_hull_meV_per_atom": 155, "magnetic_order": "none"}, "notes_on_the_results": {"notes": ["The structure's stability wasn't tested in HSE06. In r²SCAN+rVV10 a vibration at Γ is imaginary, at 100i cm⁻¹.", "The remaining notes are on the crystal's structure and ground state.", "Its volume ends 7% smaller than in the measured structure from which it began. The calculation leaves out thermal and zero-point expansion."]}, "run_times": {"this_property": ["HSE06 single point (64 atoms, 8 k-points): 14 s on 16 vCPUs (AMD EPYC).", "HSE06 DFPT permittivity and Born charges with their ground state (64 atoms, 8 k-points, further k-points of its own for the field's response): 1.7 min on 32 vCPUs (Intel Xeon).", "Together these used 58 vCPU-minutes."]}}